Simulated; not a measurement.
{"formula": "CeYO2I2", "space_group": "P4mm", "property": "electric field gradients and quadrupole couplings", "method": {"name": "r²SCAN+rVV10", "program": "dft", "known_error": "In our tests on 74 crystals, none a known magnet or with a U, 83 quadrupole couplings lay typically 10% from the measured ones, but small ones can be far off, and in four salts with nearly degenerate d orbitals Fe's Mössbauer splittings were mostly 1.6 to 3 times too large."}, "notes": ["The gradients are for atoms at rest. Vzz is the tensor's principal value of largest size. A coupling is the size of eQVzz/h, for the isotope's tabulated quadrupole moment Q (Stone, IAEA, INDC(NDS)-0833, 2021). A site's number counts its element's sites in the structure's order.", "Spin–orbit coupling is left out, which can move the gradients at and beside Ce and I. In our tests it moved some heavy elements' by next to nothing, and Bi's in Bi₂Se₃ by over half.", "The remaining notes are on the crystal's structure and ground state.", "r²SCAN leaves the 4f electron of trivalent Ce at the Fermi level, which can make an insulator a metal. A partly filled 4f shell has several states in r²SCAN, and a calculation can end in one that is up to 0.1 eV per atom above the lowest.", "Beside the open 4f shell of trivalent Ce, Eu or Yb, the gap in r²SCAN+rVV10 usually opens at the 4f levels, and was 4 to 8 times too narrow in our tests on five oxides.", "r²SCAN+rVV10 can choose the wrong magnetic order, or give one to a crystal that really has none."], "caution": "The crystal's structure or ground state is in some doubt; see the notes after the results.", "values": {"sites": {"Ce": {"Vzz_1e21_V_per_m2": null}, "Y": {"Vzz_1e21_V_per_m2": 9.62, "asymmetry": 0.06}, "O": {"Vzz_1e21_V_per_m2": -1.31, "asymmetry": 0.21, "isotope": "17O", "quadrupole_coupling_size_MHz": 0.812, "highest_NQR_line_MHz": 0.242}, "I1": {"Vzz_1e21_V_per_m2": -8.27, "asymmetry": 0.1, "Vzz_axis": "along c", "isotope": "127I", "quadrupole_coupling_size_MHz": 138, "highest_NQR_line_MHz": 41.2}, "I2": {"Vzz_1e21_V_per_m2": 1.42, "asymmetry": 0.49, "Vzz_axis": "at right angles to c", "isotope": "127I", "quadrupole_coupling_size_MHz": 23.6, "highest_NQR_line_MHz": 6.8}}}, "structure": {"cell": {"a": 4.011, "c": 9.192}, "sites": [["Ce", "1a", 0, 0, 0], ["Y", "1b", 0.5, 0.5, 0.2459], ["O", "2c", 0.5, 0, 0.132], ["I", "1a", 0, 0, 0.4502], ["I", "1b", 0.5, 0.5, 0.7944]], "relaxed_in": "r²SCAN+rVV10", "starting_structure": "a calculated one from the Open Quantum Materials Database"}, "ground_state": {"method": "r²SCAN+rVV10", "program": "dft", "energy_above_hull_meV_per_atom": 14, "magnetic_order": "antiferromagnetic", "kind_of_order_is_decided_in_this_method": false}, "notes_on_the_results": {"notes": ["In 10²¹ V/m², Vzz comes out as +7.5 (asymmetry 0.33) at Ce. That isn't given as a value, since the f shell may be partly filled, and this calculation can't be relied on for which of its orbitals are filled.", "By Löwdin's projections, I1's p orbital along the axis of Vzz holds 1.83 electrons, and the two across it 1.78 each on average; I2's p orbital along the axis of Vzz holds 1.76 electrons, and the two across it 1.78 each on average. These counts move charge from anions to cations, so they compare only between sites with like neighbours, and to about 0.03 electron. In our tests an imbalance of under 0.2 electron followed the gradient poorly.", "The gradients are those of the magnetic state, whose order, uneven filling of the orbitals or slight distortion can give a site a gradient or an asymmetry that the structure's symmetry forbids. Where it makes a site's atoms differ, the largest is given. Vzz runs from −1.31 to −0.88 at O. An NQR line leaves out the hyperfine field of that order, which would split it.", "The remaining notes are on the crystal's structure and ground state.", "The magnetic order is undecided, since the lowest states are too close to rank with confidence."]}, "run_times": {"this_property": ["r²SCAN+rVV10 single point with electric field gradients (12 atoms, 128 k-points, spin-polarised): 35 s on 16 vCPUs (Intel Xeon).", "r²SCAN+rVV10 single point (12 atoms, 128 k-points, spin-polarised): 36 s on 16 vCPUs (Intel Xeon).", "Together these used 19 vCPU-minutes."]}}